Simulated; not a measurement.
{"formula": "AgScP2S6", "space_group": "P-31c", "property": "point defect", "of": {"defect": "Sc vacancy"}, "method": {"name": "r²SCAN+rVV10 supercell at one k-point, searched from several starting structures in PBEsol, corrected for its size, and set against HSE06's band edges", "program": "VASP 6.6.1, with our DFT code for the band edges and the permittivity, and pydefect 0.10.1 for the correction", "known_error": "This sort of defect wasn't checked systematically, but donors' levels deeper than 0.1 eV were 0.4 eV from measured ones on average, and anion vacancies' 0.6 eV, and localised holes were up to 0.8 eV too deep; formation energies were 0.5 eV off for Schottky and Frenkel pairs, nearly all in halides, and a like calculation of neutral oxygen vacancies was 0.8 eV off."}, "notes": ["Charges from +3 to −3 were calculated, in a supercell of 60 atoms whose images lie 10.7 Å apart. There, at one mean-value k-point, away from Γ, VASP relaxed 23 defect structures with PBEsol, and then, with r²SCAN+rVV10, the best at each charge that the defect held. A relaxation stops, often at its first step in the second functional, once it is predicted to gain under 4 meV more in the first or 8 meV in the second, and that gain is counted. One that runs out of steps may have up to 50 meV left. The size correction (after Kumagai and Oba) uses a static permittivity of 5.4 to 12.4 by axis.", "The remaining notes are on the crystal's structure and ground state.", "r²SCAN+rVV10 puts Cu's and Ag's filled d levels too high, so such a compound's gap is typically 0.6 to 1.1 eV too narrow, and can close."], "caution": "Some of these results are doubtful; see the notes after them.", "structure": {"cell": {"a": 6.163, "c": 12.914}, "sites": [["Ag", "2c", "1/3", "2/3", 0.25], ["Sc", "2a", 0, 0, 0.25], ["P", "4f", "1/3", "2/3", 0.6644], ["S", "12i", 0.0303, 0.3383, 0.6209]], "relaxed_in": "r²SCAN+rVV10", "starting_structure": "a measured one from the Crystallography Open Database"}, "values": {"host_band_gap_eV": 2.96, "stable_charges": [0, -1, -2, -3], "further_charges_may_be_stable": true, "transition_levels": [{"charges": "0/-1", "above_valence_band_eV": null, "below_conduction_band_eV": null}, {"charges": "-1/-2", "above_valence_band_eV": null, "below_conduction_band_eV": null}, {"charges": "-2/-3", "above_valence_band_eV": 2.09, "below_conduction_band_eV": 0.87, "kind": "hole localised at the defect"}], "formation_energy_with_fermi_level_at_valence_band_top_eV": {"+1": 2.94, "0": null, "-1": 2.61, "-2": 4.1, "-3": 6.19}, "formation_energy_with_fermi_level_in_mid_gap_eV": 1.13, "growth_for_these_energies": {"favours_the_defect": "most", "chemical_potentials_from_elements_at_0_K_eV": {"Sc": -5.97}, "in_equilibrium_with": ["solid P₂S₇ from the Materials Project", "solid P₄S₁₀ from the Materials Project", "solid AgPS₃ from the Materials Project"]}, "opposite_growth": {"chemical_potentials_from_elements_at_0_K_eV": {"Sc": -4.79}, "in_equilibrium_with": ["solid AgP₂ from the Materials Project", "solid Sc₂S₃ from the Materials Project"], "adds_to_formation_energy_eV": 1.18}, "unpaired_electrons": {"-1": 2, "-2": 1, "-3": 0}}, "ground_state": {"method": "r²SCAN+rVV10", "program": "our DFT code", "energy_above_hull_meV_per_atom": 0, "magnetic_order": "none"}, "notes_on_the_results": {"notes": ["Aligned by the mean electrostatic potential, HSE06's valence-band top lies 0.46 eV below r²SCAN+rVV10's, and its conduction-band bottom 0.35 eV above r²SCAN+rVV10's, whose gap is 2.16 eV with the supercell's settings. Unless it is said below, a deep level stays put while those edges move, so its depth changes by that edge's shift.", "The level (0/−1) isn't given: a further hole may well be held like the one before it, but this method can't show how deeply. The level (−1/−2) isn't settled, since if the localised hole comes out too deep, it comes out too near the valence band. The crossing (−1/−3) doesn't depend on that, and lies 1.79 eV above the valence-band top. At the level (−2/−3) the hole is localised on a single Ag (one with 6 S neighbours). Its energy is taken from the orbital that it empties, in the distorted cell with that orbital filled, since r²SCAN would spread it out, and moves with the valence-band top from r²SCAN to HSE06. In our tests holes that spread this far over their neighbours came out 0.2 to 0.3 eV too deep in a cell of the usual size. It isn't known whether the defect can turn positive.", "At a charge of −1, with two unpaired electrons, its 6 nearest S (at first 2.60 Å away) move about 0.1 Å outwards. At a charge of −3, its 6 nearest S (at first 2.60 Å away) move about 0.1 Å outwards. At a charge of −2 the defect has the localised hole. 39% of its orbital is on one Ag, with 43% in all on four S nearby. The Ag's 6 bonds to S, of 2.59 to 3.12 Å, change by between −0.32 and +0.20 Å. The Ag moves 0.32 Å relative to those neighbours.", "At a charge of +1 it or the atoms near it can rearrange, but the best such structure that was found misses being stable by 0.58 eV where it comes nearest: one S atom nearby moves 1.0 Å towards the site, and then has 1 S at 2.10 Å and 1 P at 2.18 Å, while 2 other S atoms move 0.6 to 0.8 Å.", "The following capture's numbers are only for information, and aren't settled, since the carrier is loosely trapped, and in GaN such a one's emission came out 0.8 eV too low. At a charge of −2 the defect can capture an electron from the conduction-band bottom, which frees 0.87 eV. The atoms then move, by 4.1 amu^½ Å in mass-weighted distance, and give 0.49 eV to phonons, so the emission peaks at 0.39 eV. Of that relaxation, 0.26 eV is the correction for the cell's size, mostly for the ions' polarisation beyond it. The motion and its forces are only those within the cell. By the forces that set off that motion, the phonons' mean energy is 38 meV, and so the Huang–Rhys factor is 13. That makes the band 0.32 eV wide at half its height in the cold, and 0.40 eV at 300 K. The two states' parabolas cross 0.08 eV up, which is the classical barrier to capture without light. Any error in HSE06's gap passes into these energies.", "These further numbers aren't settled. By r²SCAN+rVV10's own states, at +1, 0, −1, −2 and −3, without the trapped one, (0/−1) lies 0.31 eV inside the valence band. A carrier in a wide orbital is counted from its band edge there, and moves with it from r²SCAN to HSE06. The energy of so spread a hole depends on the cell. At its one k-point, the perfect crystal's highest filled level lies 0.04 eV below the valence-band top.", "Two or more of the vacancy's holes can bond the anions around it in many ways, and the search began from few of those. In our tests on cations' vacancies a wider one lowered some states by over 1 eV, and changed the stable charges of 25 of 38, mostly by adding a positive one low in the gap. So at the charges that hold that many holes the energy may be too high, and a stable charge or a level may be missing or wrong. The charge +1 would be stable if its energy weren't taken to move with the valence-band top from r²SCAN to HSE06. In our runs HSE06 gave about two thirds of such defects a positive charge, so any level near that band may be wrong, and +1 may be stable. By this method a hole also traps itself in the perfect crystal, by perhaps 0.20 eV, so no more than the rest of its depth binds it to the defect.", "These numbers aren't settled, and are only for information. With the Fermi level at the valence-band top, the formation energy came out at 2.36 eV or less at a charge of 0. A bound isn't a run's energy, but that of the next charge with a weakly bound carrier added. Counted from the valence-band top, the runs put the level (−1/−2) at 1.49 eV.", "With the Fermi level less than 0.91 eV below the conduction-band bottom its energy is below zero, so it would form until it had pushed the Fermi level back.", "The size correction reaches 2.2 eV, so the energy at a charge of −3 is less sure. The charge −2 is stable by only 0.30 eV, which is within this method's error, so it may not be stable at all. Each charge's spin was chosen in PBEsol, at a k-point that splits degenerate levels, so a higher one may be the true one. Only the nearest neighbours are listed, so longer bonds may be left out. HSE06 often makes so wide a gap too narrow, by a few tenths of an eV or, in the widest, by over 2 eV, so levels may lie further from one edge or both than is given, and one just inside the true gap may be missed. The edges' error also passes into the formation energies of charged states, and of those with a shallow or localised carrier."]}, "run_times": {"this_property": ["Our DFT code, r²SCAN single point, 2 runs (20 atoms): 9 s (32 k-points) and 14 s (108 k-points) on 4 vCPUs (AMD EPYC).", "Our DFT code, r²SCAN single point with band energies, 3 runs (20 atoms, 32 k-points): from 7 s (bands at 31 k-points) to 9 s (bands at 26 k-points) on 16 vCPUs (AMD EPYC), summing to 24 s.", "Our DFT code, r²SCAN single point with band energies (20 atoms, 75 k-points, bands at 4 k-points): 10 s on 4 vCPUs (AMD EPYC).", "Our DFT code, HSE06 single point with band energies (20 atoms, 32 k-points, bands at 4 k-points): 1.7 min on 16 vCPUs (AMD EPYC).", "Our DFT code, r²SCAN DFPT Γ-point phonons, permittivity and Born charges with their ground state (20 atoms, 48 k-points, further k-points of its own for the field's response): 64 s on 16 vCPUs (AMD EPYC).", "pydefect, finite-size charge corrections, 41 runs: 2 to 6 s each on 4 vCPUs (AMD EPYC), summing to 2.0 min.", "Its runs, timed or not, include those on the perfect crystal, and any on an element, but not those behind its hull of competing phases."]}}